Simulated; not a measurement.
{"formula": "YInF6", "space_group": "Fm-3m", "property": "spin–orbit splittings at the band edges", "method": {"name": "r²SCAN with spin–orbit coupling", "program": "dft", "known_error": "In our tests on 11 semiconductors with no atom heavier than tellurium, r²SCAN's split-off energies were typically 5% under the measured ones (in Carrier and Wei, arXiv:cond-mat/0403409), while its gaps are usually too narrow, and its spin splittings have had only one test against measurement (Sakano et al., arXiv:1205.3005)."}, "notes": ["The bands, and so the gap, were made self-consistent with spin–orbit coupling, with no atom moved.", "The crystal has an inversion, which with time reversal keeps every level twofold, so no band's spins are split.", "The remaining notes are on the crystal's structure and ground state.", "The gap of a halide in r²SCAN is typically 25 to 35% too narrow, by our tests."], "structure": {"cell": {"a": 8.488}, "sites": [["Y", "4a", 0, 0, 0], ["In", "4b", 0.5, 0.5, 0.5], ["F", "24e", 0.2558, 0, 0]], "relaxed_in": "r²SCAN", "starting_structure": "a calculated one from the Alexandria database"}, "values": {"r²SCAN_gap_without_the_coupling_eV": 6.89, "r²SCAN_gap_with_the_coupling_eV": 6.88, "valence_top_at": "Γ", "conduction_bottom_at": "Γ", "valence_split_off_energy_eV": 0.032, "valence_spin_splitting_meV": 0, "valence_spin_splitting_coefficient_α_eV_Å": 0, "conduction_spin_splitting_meV": 0, "conduction_spin_splitting_coefficient_α_eV_Å": 0}, "ground_state": {"method": "r²SCAN", "program": "dft", "energy_above_hull_meV_per_atom": 53, "magnetic_order": "none"}, "notes_on_the_results": {"notes": ["Without the coupling, the valence edge at Γ is a threefold level. With it, the edge there is fourfold, counting spins, and a twofold level lies 32 meV lower, which is the split-off energy.", "Without the coupling, the conduction edge isn't a threefold level that lies clear of the other bands, so it gets no split-off energy."]}, "run_times": {"this_property": ["r²SCAN+SOC single point with band energies (8 atoms, 4×4×4 k-mesh, with a search for the band edges over many further k-points): 5 s on 16 vCPUs (AMD EPYC)."]}}